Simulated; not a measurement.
{"formula": "OsTe2", "space_group": "Pa-3", "property": "relaxed structure and ground state", "method": {"name": "optB86b-vdW", "program": "VASP 6.6.1", "in_general": "The crystal is relaxed with density functional theory in VASP, a plane-wave PAW code, using optB86b-vdW, a nonlocal van der Waals functional, with spin. DFT starts from a learned potential's guess (PET-MAD or PET-OMat) where that lies near the starting structure, and from the starting structure too where the guess goes far. A few collinear magnetic orders are tried wherever a moment survives, and the relaxation keeps the starting symmetry unless such an order lowers it. All this is at 0 K, for perfectly ordered crystals, without zero-point energy, spin–orbit coupling or a Hubbard U. VASP gives the energies, forces and stresses, and our own optimiser moves the atoms and the cell, with the stress corrected for the finite cutoff."}, "values": {"volume_Å3_per_atom": 22.33, "density_g_per_cm3": 11.04, "formation_energy_eV_per_atom": -0.053, "band_gap_eV": 0.0, "magnetic_order": "none"}, "structure": {"cell": {"a": 6.447}, "sites": [["Os", "4a", 0, 0, 0], ["Te", "8c", 0.3717, 0.3717, 0.3717]], "relaxed_in": "optB86b-vdW", "starting_structure": "a measured one from the Crystallography Open Database", "before_relaxation": {"space_group": "Pa-3", "cell": {"a": 6.397}, "sites": [["Os", "4a", 0, 0, 0], ["Te", "8c", 0.3729, 0.3729, 0.3729]]}}, "measured": ["Measured at an unlisted temperature: a = 6.397 Å (Stingl et al., Zeitschrift für Kristallographie 202, 163, 1992; COD 8104490). The relaxed volume is 2.4% larger. In the measured cell, the relaxed fractional coordinates put every atom within 0.02 Å of its measured place."], "notes_on_the_results": {"notes": ["Relaxed OsTe₂: space group Pa-3, 12 atoms in the primitive cell, 22.33 Å³ per atom, 11.04 g/cm³", "Neighbours: Os has 6 Te at 2.67 Å [OsTe₆ octahedron, angles 84 to 96°]. Te has 3 Os at 2.67 Å and 1 Te at 2.87 Å.", "Formation energy: −0.053 eV per atom, from hcp Os (space group P6_3/mmc) and trigonal Te (space group P3_121).", "Magnetism: no moments. No lower state came from starting with parallel spins.", "Band gap (optB86b-vdW): none, as the valence and conduction bands overlap, by at least 0.19 eV. The density of states at the Fermi level, averaged over about 0.1 eV, is 0.06 per eV per atom."]}, "run_times": {"this_calculation": ["VASP, optB86b-vdW single point, 4 runs (12 atoms): from 38 s (5×5×5 k-mesh, light settings) to 68 s (3×3×3 k-mesh, spin-polarised, light settings) on 16 vCPUs, summing to 3.5 min.", "The learned potential PET-OMat, finite-difference Hessian to precondition DFT's relaxation (12 atoms): 8 s on 4 vCPUs (AMD EPYC).", "VASP, optB86b-vdW relaxation (12 atoms, 5×5×5 k-mesh, 3 steps): 2.3 min on 16 vCPUs (Intel Xeon).", "VASP, optB86b-vdW single point with band energies (12 atoms, 250 k-points, bands at 135 k-points): 3.6 min on 16 vCPUs (Intel Xeon).", "Together these used 2.5 vCPU-hours."]}}